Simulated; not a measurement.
{"formula": "LaAg", "space_group": "Pm-3m", "property": "relaxed structure and ground state", "method": {"name": "rVV10", "program": "VASP 6.6.1", "in_general": "The crystal is relaxed with density functional theory in VASP, a plane-wave PAW code, using rVV10, a nonlocal van der Waals functional, with spin. DFT starts from a learned potential's guess (PET-MAD or PET-OMat) where that lies near the starting structure, and from the starting structure too where the guess goes far. A few collinear magnetic orders are tried wherever a moment survives, and the relaxation keeps the starting symmetry unless such an order lowers it. All this is at 0 K, for perfectly ordered crystals, without zero-point energy, spin–orbit coupling or a Hubbard U. VASP gives the energies, forces and stresses, and our own optimiser moves the atoms and the cell, with the stress corrected for the finite cutoff."}, "structure": {"cell": {"a": 3.846}, "sites": [["La", "1a", 0, 0, 0], ["Ag", "1b", 0.5, 0.5, 0.5]], "relaxed_in": "rVV10", "starting_structure": "a calculated one from the Materials Project", "before_relaxation": {"space_group": "Pm-3m", "cell": {"a": 3.811}, "sites": [["La", "1a", 0, 0, 0], ["Ag", "1b", 0.5, 0.5, 0.5]]}}, "values": {"volume_Å3_per_atom": 28.45, "density_g_per_cm3": 7.2, "formation_energy_eV_per_atom": -0.283, "band_gap_eV": 0.0, "magnetic_order": "none"}, "notes_on_the_results": {"notes": ["Relaxed LaAg: space group Pm-3m, 2 atoms in the primitive cell, 28.45 Å³ per atom, 7.20 g/cm³", "Neighbours: La has 8 Ag at 3.33 Å and 6 La at 3.85 Å. Ag has 8 La at 3.33 Å [cube]. The shortest Ag–Ag distance is 3.85 Å.", "Formation energy: −0.283 eV per atom, from double hcp La (space group P6_3/mmc) and fcc Ag (space group Fm-3m).", "Magnetism: no moments. No lower state came from starting with parallel spins. The first, coarse run had moments, which died in the relaxation.", "Band gap (rVV10): none, so it is a metal. The density of states at the Fermi level, averaged over about 0.1 eV, is 1.09 per eV per atom."]}, "run_times": {"this_calculation": ["The learned potential PET-MAD, first guess at the structure, which DFT may not use (2 atoms): 10 s on 4 vCPUs (AMD EPYC).", "VASP, rVV10 single point, 3 runs (2 atoms, light settings): from 14 s (686 k-points) to 28 s (686 k-points, spin-polarised) on 16 vCPUs, summing to 62 s.", "The learned potential PET-OMat, finite-difference Hessian to precondition DFT's relaxation, 3 runs (2 atoms): 8 to 9 s each on 4 vCPUs (Intel Xeon), summing to 25 s.", "VASP, rVV10 relaxation, 3 runs (2 atoms, 3 steps): from 75 s (2,048 k-points) to 85 s (864 k-points, spin-polarised) on 16 vCPUs (AMD EPYC), summing to 4.0 min.", "VASP, rVV10 single point with band energies (2 atoms, 686 k-points, bands at 85 k-points): 35 s on 16 vCPUs (Intel Xeon).", "Together these used 92 vCPU-minutes."]}}